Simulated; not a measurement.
{"material": "amorphous SiO₂/largely crystalline HfO₂ with an oxide layer of 75% Po and 25% In", "family": "dipole layers between amorphous silica and largely crystalline hafnia", "design": {"dopant": "Po", "codopant": "In", "share": 25}, "added_cations_1e14_per_cm2": {"In": 1.81, "Po": 5.44}, "method": "Learned potentials made this structure. NEP89 quenched the two films, and PET-MAD relaxed them, and then, with every mass set to 25 u, melted the middle of the stack at 5000 K, held it at 3200 K for 4.5 ps, cooled it to 1400 K in 9 ps and then to 100 K, and relaxed it. r²SCAN at 500 eV (PAW, Γ point, dipole correction) then relaxed it for up to 12 steps, towards 0.12 eV/Å. Atoms tagged 0 stayed where the potentials put them, and those tagged 2 moved as one body. The undoped stacks' and crystalline oxides' values were calculated beforehand in the DFT code, with the same PAW files. A threshold shift is the vacuum step of a blank, which is the same stack with a layer of HfO₂, less this stack's.", "check_against_measurements": "This method missed its check: for six elements, differences between mean shifts were 0.32 V off, where 0.25 was allowed and predicting no change gives 0.44. That supports a large change's direction, and not its size. The other quantities are unchecked. No measured shift was compared for In. No measured shift was compared for Po.", "limits": "There is no silicon channel, gate metal or fixed charge, and the layer was put at the interface by hand. The potentials have no explicit long-range electrostatics. PET-MAD's energies favour large dipoles more than r²SCAN's do, so it probably exaggerates differences between layers. The slab's free faces can set its gap. The melt's height is fixed by an assumed volume for each oxide, which the added thickness mostly repeats.", "note": "This is one small glass. Its step scatters from glass to glass by 0.6 to 1.2 V, depending on the layer, so only the mean of many is a prediction. A state's shares are as the DFT code divides it among the atoms, and another division would give other shares.", "zero_of_the_shifts": "The blank only adds HfO₂ to HfO₂, which should shift nothing, yet its vacuum step lies 0.26 ± 0.05 V from that of the stack with no layer, for an unknown cause. So the zero of these shifts is unsure by about that much, and those from the blank were mostly more negative than the measured ones.", "threshold_shift_of_all_cells_V": {"mean": -0.716, "standard_error": 0.068, "cells": 125, "mean_from_the_stack_with_no_layer": -0.455}, "r2SCAN": {"vacuum_step_hafnia_less_silica_eV": -1.325, "slab_gap_eV": 3.043, "highest_filled_state_shares": {"O": 0.89, "Si": 0.0, "Hf": 0.02, "Po": 0.09, "In": 0.0}, "lowest_empty_state_shares": {"O": 0.45, "Si": 0.02, "Hf": 0.0, "Po": 0.52, "In": 0.01}, "threshold_shift_V": -0.504, "largest_force_left_eV_per_angstrom": 0.717, "dopants": {"In": {"effective_coordination_number": 4.8, "oxygen_bond_angstrom": 2.152, "share_of_its_oxygens_on_Si": 0.62, "share_of_its_oxygens_on_Hf": 0.25}, "Po": {"effective_coordination_number": 3.53, "oxygen_bond_angstrom": 2.059, "share_of_its_oxygens_on_Si": 0.44, "share_of_its_oxygens_on_Hf": 0.28}}, "Si_O_Si_bridges": 41, "oxygens_on_one_Si": 14, "O_O_bonds": 0}, "structure_from_the_learned_potentials": {"cell_angstrom": [10.5, 10.5, 30.0], "elements": "O O Si O O Si O O O O Si Si O Si O O Si Si Si O Si O O O Si Si O O O O Si Si O O O O Si O O O O O Si O Si Si O Si O O O O Si O O O O O O O O Si O Si Si Si O O Si O O O O O Hf O O O O O O Hf Hf Hf Hf O Hf Hf O O O O O O O Hf O Hf O O O O O O Hf O Hf Hf O O Hf O Hf O O O O O Hf Hf Hf O O Hf O O O Hf O O O Hf Hf O O Hf O O O O Hf Hf O O Po O O Po O O O In O O O O O Po O O Po O Po In Po O O", "tags": "10011100110111100111001010010100011010000001010000110001011001111111010121122121211112211111222221211221122211222122111111112222111221221211222211111111111111111111111", "positions_angstrom": [[9.423, 9.336, 17.25], [4.109, 6.675, 7.623], [1.584, 4.051, 8.146], [8.06, 1.544, 10.962], [6.467, 5.886, 11.629], [1.575, 2.722, 10.617], [2.352, 7.379, 5.87], [8.678, 5.124, 7.763], [2.003, 1.443, 9.701], [8.755, 3.695, 9.833], [1.629, 8.667, 6.59], [9.176, 4.652, 13.486], [9.206, 7.652, 19.053], [1.824, 8.662, 9.828], [6.742, 10.303, 12.446], [1.655, 8.47, 8.217], [7.398, 9.168, 8.679], [1.526, 5.293, 13.892], [7.995, 0.009, 11.472], [0.11, 2.517, 11.264], [3.836, 0.393, 6.448], [2.869, 3.189, 7.678], [4.071, 7.647, 12.344], [0.127, 3.354, 7.982], [3.108, 6.6, 11.571], [7.943, 5.652, 6.399], [7.91, 9.407, 5.579], [0.425, 8.448, 13.197], [6.96, 10.434, 7.759], [2.011, 7.259, 10.6], [5.672, 6.67, 8.043], [6.789, 10.482, 6.138], [5.194, 10.15, 5.898], [3.174, 9.569, 9.983], [5.062, 5.734, 17.072], [5.534, 3.272, 6.804], [0.408, 9.796, 12.254], [0.074, 8.82, 6.102], [6.182, 8.06, 8.738], [6.534, 6.389, 6.712], [7.602, 4.289, 5.527], [2.514, 9.981, 6.196], [3.943, 3.288, 6.449], [4.493, 1.223, 10.555], [9.007, 8.393, 6.305], [5.527, 4.226, 16.706], [3.984, 0.674, 8.054], [2.973, 6.073, 6.617], [8.116, 2.613, 7.43], [3.692, 1.853, 5.694], [8.495, 3.707, 12.382], [1.685, 4.1, 9.771], [9.042, 3.619, 8.278], [3.614, 4.779, 5.795], [7.008, 1.477, 5.494], [4.003, 5.729, 10.571], [8.846, 6.849, 5.752], [2.602, 5.597, 12.721], [8.54, 9.331, 14.8], [8.65, 8.45, 7.903], [5.913, 5.393, 9.011], [3.397, 0.608, 9.543], [9.378, 10.306, 12.248], [9.008, 2.819, 11.145], [4.38, 2.418, 11.648], [5.487, 5.133, 10.566], [8.186, 5.931, 13.848], [5.343, 3.588, 11.086], [7.038, 2.917, 6.264], [7.82, 9.571, 10.161], [1.665, 5.462, 7.368], [4.544, 1.856, 13.142], [0.452, 5.999, 24.5], [9.214, 0.82, 18.93], [2.671, 4.241, 20.364], [8.092, 7.74, 22.491], [5.372, 0.745, 22.686], [1.486, 5.945, 20.432], [8.136, 2.488, 24.445], [4.014, 9.541, 20.778], [0.447, 2.499, 24.505], [5.435, 9.519, 18.993], [2.569, 7.805, 20.321], [10.484, 6.099, 19.04], [5.095, 6.236, 19.016], [0.445, 9.502, 24.506], [6.844, 4.24, 24.073], [7.792, 7.68, 20.402], [9.225, 9.52, 20.82], [3.958, 0.702, 18.688], [6.493, 0.812, 18.815], [4.017, 2.347, 20.787], [8.092, 4.238, 22.487], [8.136, 9.485, 24.451], [5.371, 4.245, 22.683], [1.594, 7.75, 24.077], [0.122, 0.747, 22.689], [2.644, 0.672, 20.329], [2.842, 7.756, 22.49], [6.187, 9.505, 16.97], [6.122, 8.053, 14.03], [8.092, 0.737, 22.493], [5.371, 7.748, 22.685], [9.266, 2.471, 20.866], [5.191, 2.424, 19.021], [0.12, 7.75, 22.69], [4.256, 2.495, 22.972], [6.843, 7.74, 24.076], [4.276, 4.299, 19.212], [1.44, 9.504, 20.61], [1.592, 0.75, 24.08], [8.141, 5.984, 24.446], [9.507, 2.494, 22.974], [6.695, 2.628, 20.474], [5.695, 2.493, 24.5], [2.888, 9.501, 24.45], [3.962, 6.175, 20.824], [1.515, 2.466, 20.547], [7.928, 4.219, 20.452], [10.388, 9.469, 19.119], [0.071, 2.374, 19.134], [6.738, 9.522, 20.573], [3.914, 7.917, 18.774], [7.829, 0.8, 20.387], [2.843, 4.248, 22.487], [2.893, 6.0, 24.441], [2.89, 2.503, 24.448], [9.509, 5.994, 22.974], [1.548, 4.107, 18.567], [10.021, 5.756, 17.005], [6.705, 5.791, 20.303], [9.505, 9.497, 22.977], [6.841, 0.74, 24.077], [6.454, 7.748, 18.874], [5.699, 5.993, 24.497], [4.26, 5.996, 22.968], [9.248, 5.941, 20.861], [0.121, 4.244, 22.689], [1.158, 7.812, 18.716], [3.764, 10.104, 14.75], [1.597, 4.247, 24.075], [4.255, 9.497, 22.975], [5.694, 9.493, 24.503], [2.842, 0.754, 22.493], [7.926, 10.389, 16.401], [9.324, 4.175, 18.976], [1.471, 0.394, 12.742], [4.952, 9.425, 13.057], [10.439, 2.745, 17.048], [1.415, 6.458, 14.983], [0.126, 5.185, 13.028], [2.563, 1.725, 13.834], [9.487, 3.731, 14.764], [0.654, 9.397, 10.668], [2.0, 3.852, 14.596], [6.377, 4.274, 15.318], [1.092, 9.457, 15.719], [8.907, 4.083, 16.699], [6.526, 3.672, 17.93], [2.237, 1.464, 15.89], [6.126, 5.985, 13.716], [4.291, 3.133, 16.864], [10.308, 8.011, 15.113], [2.126, 3.443, 16.673], [2.796, 10.131, 16.546], [2.748, 2.857, 11.758], [1.252, 0.635, 18.671]]}, "structure_after_r2SCAN": {"cell_angstrom": [10.5, 10.5, 30.0], "elements": "O O Si O O Si O O O O Si Si O Si O O Si Si Si O Si O O O Si Si O O O O Si Si O O O O Si O O O O O Si O Si Si O Si O O O O Si O O O O O O O O Si O Si Si Si O O Si O O O O O Hf O O O O O O Hf Hf Hf Hf O Hf Hf O O O O O O O Hf O Hf O O O O O O Hf O Hf Hf O O Hf O Hf O O O O O Hf Hf Hf O O Hf O O O Hf O O O Hf Hf O O Hf O O O O Hf Hf O O Po O O Po O O O In O O O O O Po O O Po O Po In Po O O", "tags": "10011100110111100111001010010100011010000001010000110001011001111111010121122121211112211111222221211221122211222122111111112222111221221211222211111111111111111111111", "positions_angstrom": [[9.932, 9.382, 17.266], [4.109, 6.675, 7.623], [1.584, 4.051, 8.146], [8.055, 1.532, 11.112], [6.527, 5.872, 11.631], [1.58, 2.718, 10.615], [2.352, 7.379, 5.87], [8.678, 5.124, 7.763], [2.006, 1.442, 9.698], [8.734, 3.636, 9.836], [1.629, 8.667, 6.59], [9.193, 4.678, 13.538], [9.423, 7.641, 19.112], [1.837, 8.672, 9.822], [6.784, 10.144, 12.493], [1.655, 8.47, 8.217], [7.398, 9.168, 8.679], [1.584, 5.244, 13.848], [8.017, -0.036, 11.518], [0.116, 2.51, 11.267], [3.836, 0.393, 6.448], [2.869, 3.189, 7.678], [4.009, 7.763, 12.392], [0.127, 3.354, 7.982], [3.136, 6.668, 11.589], [7.943, 5.652, 6.399], [7.91, 9.407, 5.579], [0.506, 8.39, 13.167], [6.96, 10.434, 7.759], [2.022, 7.275, 10.602], [5.672, 6.67, 8.043], [6.789, 10.482, 6.138], [5.194, 10.15, 5.898], [3.189, 9.573, 9.977], [5.391, 5.724, 17.179], [5.534, 3.272, 6.804], [0.456, 9.771, 12.262], [0.074, 8.82, 6.102], [6.182, 8.06, 8.738], [6.534, 6.389, 6.712], [7.602, 4.289, 5.527], [2.514, 9.981, 6.196], [3.943, 3.288, 6.449], [4.503, 1.244, 10.545], [9.007, 8.393, 6.305], [5.513, 4.187, 16.598], [3.984, 0.674, 8.054], [2.973, 6.073, 6.617], [8.116, 2.613, 7.43], [3.692, 1.853, 5.694], [8.546, 3.739, 12.41], [1.692, 4.102, 9.772], [9.042, 3.619, 8.278], [3.614, 4.779, 5.795], [7.008, 1.477, 5.494], [4.074, 5.849, 10.588], [8.846, 6.849, 5.752], [2.644, 5.582, 12.678], [8.736, 9.265, 14.916], [8.65, 8.45, 7.903], [5.913, 5.393, 9.011], [3.406, 0.612, 9.544], [9.411, 10.248, 12.283], [9.011, 2.811, 11.18], [4.38, 2.435, 11.64], [5.52, 5.166, 10.575], [8.205, 5.954, 13.899], [5.312, 3.629, 11.086], [7.038, 2.917, 6.264], [7.828, 9.604, 10.154], [1.665, 5.462, 7.368], [4.573, 1.88, 13.131], [0.711, 5.973, 24.62], [9.425, 0.774, 19.028], [2.909, 4.2, 20.454], [8.351, 7.714, 22.611], [5.631, 0.718, 22.806], [1.737, 5.908, 20.538], [8.396, 2.462, 24.566], [4.27, 9.528, 20.888], [0.706, 2.473, 24.625], [5.692, 9.473, 19.123], [2.828, 7.772, 20.44], [10.739, 6.072, 19.143], [5.322, 6.189, 19.099], [0.704, 9.475, 24.626], [7.103, 4.213, 24.193], [8.05, 7.641, 20.509], [9.481, 9.486, 20.933], [4.192, 0.708, 18.778], [6.716, 0.756, 19.014], [4.259, 2.34, 20.917], [8.351, 4.211, 22.608], [8.395, 9.459, 24.572], [5.63, 4.218, 22.803], [1.853, 7.724, 24.197], [0.381, 0.721, 22.809], [2.891, 0.668, 20.444], [3.101, 7.73, 22.61], [6.608, 9.461, 17.149], [6.047, 8.027, 14.246], [8.351, 0.71, 22.613], [5.63, 7.722, 22.805], [9.528, 2.442, 20.969], [5.458, 2.371, 19.157], [0.378, 7.723, 22.81], [4.515, 2.469, 23.092], [7.102, 7.714, 24.196], [4.474, 4.228, 19.218], [1.704, 9.49, 20.696], [1.851, 0.723, 24.2], [8.4, 5.958, 24.566], [9.766, 2.468, 23.094], [6.96, 2.649, 20.521], [5.954, 2.467, 24.62], [3.147, 9.475, 24.57], [4.214, 6.105, 20.921], [1.746, 2.454, 20.643], [8.216, 4.203, 20.613], [10.654, 9.439, 19.232], [0.28, 2.368, 19.231], [7.002, 9.465, 20.705], [4.146, 7.884, 18.886], [8.085, 0.748, 20.516], [3.102, 4.221, 22.607], [3.152, 5.973, 24.561], [3.149, 2.476, 24.569], [9.768, 5.967, 23.094], [1.67, 4.08, 18.67], [10.296, 5.726, 17.093], [6.963, 5.698, 20.32], [9.764, 9.47, 23.098], [7.1, 0.713, 24.197], [6.678, 7.702, 19.028], [5.958, 5.967, 24.617], [4.519, 5.97, 23.088], [9.509, 5.938, 20.966], [0.38, 4.218, 22.809], [1.403, 7.771, 18.848], [4.065, 10.352, 15.006], [1.856, 4.221, 24.195], [4.514, 9.471, 23.096], [5.953, 9.466, 24.624], [3.101, 0.727, 22.614], [8.282, 10.326, 16.51], [9.47, 4.171, 19.052], [1.527, 0.351, 12.796], [5.002, 9.438, 13.22], [10.465, 2.777, 17.113], [1.582, 6.346, 15.008], [0.13, 5.25, 13.079], [2.619, 1.729, 13.872], [9.472, 3.77, 14.839], [0.681, 9.42, 10.667], [1.962, 3.768, 14.498], [6.297, 4.342, 15.171], [1.581, 9.212, 15.537], [9.042, 4.155, 16.8], [6.511, 3.319, 17.635], [2.118, 1.464, 15.927], [6.165, 5.978, 13.731], [4.114, 3.351, 16.576], [10.574, 7.972, 15.108], [2.065, 3.539, 16.632], [2.891, 10.262, 16.628], [2.748, 2.843, 11.754], [1.472, 0.655, 18.784]]}, "run_times": ["melt and quench of 2 cells with the learned potential PET-MAD, 64 runs (167 atoms): 2,156 to 4,934 s each on 4 vCPUs (AMD EPYC, Intel Xeon).", "r²SCAN relaxation, 125 runs (167 atoms): 555 to 2,486 s each on 16 vCPUs (AMD EPYC, Intel Xeon).", "HSE06 single point, 4 runs (167 atoms): 668 to 1,699 s each on 16 vCPUs (AMD EPYC, Intel Xeon)."]}